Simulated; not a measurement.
{"formula": "Sr2OI2", "space_group": "Ibam", "property": "Seebeck coefficient against doping and temperature", "of": {"carriers": "electrons"}, "method": {"name": "Boltzmann equation at a constant relaxation time, on HSE06's bands with spin–orbit coupling, as our own script fitted them to its levels and r²SCAN's", "program": "The DFT code and BoltzTraP2 26.3.1", "known_error": "In our only tests with gaps over 1 eV in r²SCAN, on three oxides and TiCoSb, whose gaps reach 2.2 eV, it fell short of all 14 measured coefficients, typically by a third."}, "notes": ["BoltzTraP2 interpolated the bands from 155 k-points that symmetry leaves distinct, and misses further points near the edges by about 2 meV.", "Each mass is that of one parabolic band with as many electrons and the same conductivity or Seebeck coefficient.", "The values without an axis are for grains of all orientations side by side.", "While one sign of carrier conducts, the coefficient depends on how the relaxation time changes with energy, and not on its length. The second set of values has scattering in proportion to the density of states, which in doped crystals missed measurements by more, nearly always falling short, and sometimes had the wrong sign.", "Doping only moves the Fermi level in the static crystal's bands, which is crude at 10²¹ per cm³. Phonon drag and polarons are left out, and whether the crystal can be so doped or so heated isn't calculated.", "The remaining notes are on the crystal's structure and ground state.", "The gap in r²SCAN+rVV10 is typically 20 to 30% too narrow, by our tests.", "With spin–orbit coupling a gap in r²SCAN+rVV10 is usually too narrow, so it needn't be nearer the real one than the gap without."], "caution": "Some of these results are doubtful; see the notes after them.", "structure": {"cell": {"a": 7.379, "b": 13.063, "c": 6.485}, "sites": [["Sr", "8j", 0.1719, 0.0902, 0], ["O", "4a", 0, 0, 0.25], ["I", "8j", 0.1513, 0.3493, 0]], "relaxed_in": "r²SCAN+rVV10", "starting_structure": "a measured one from the Crystallography Open Database"}, "values": {"net_doping_per_cm3": [1e+18, 1e+19, 1e+20, 1e+21], "seebeck_coefficient_microvolt_per_K": {"300 K": [-412, -220, -82, null], "600 K": [-513, -318, -148, null], "900 K": [-574, -377, -193, null]}, "seebeck_coefficient_with_scattering_by_density_of_states_microvolt_per_K": {"300 K": [-362, -175, -42, null], "600 K": [-450, -256, -94, null], "900 K": [-507, -311, -135, null]}, "seebeck_coefficient_by_axis_microvolt_per_K": {"a": {"300 K": [-413, -222, -89, null], "600 K": [-520, -325, -156, null], "900 K": [-585, -388, -204, null]}, "b": {"300 K": [-412, -220, -83, null], "600 K": [-514, -319, -149, null], "900 K": [-573, -376, -191, null]}, "c": {"300 K": [-411, -219, -78, null], "600 K": [-508, -313, -142, null], "900 K": [-568, -372, -189, null]}}, "conductivity_over_relaxation_time_1e18_per_ohm_m_s": {"300 K": [0.057, 0.57, 5.7, null], "600 K": [0.057, 0.57, 5.7, null], "900 K": [0.057, 0.57, 5.6, null]}, "conductivity_over_relaxation_time_by_axis_1e18_per_ohm_m_s": {"a": {"300 K": [0.035, 0.35, 3.6, null], "600 K": [0.036, 0.36, 3.7, null], "900 K": [0.037, 0.37, 3.8, null]}, "b": {"300 K": [0.068, 0.68, 6.7, null], "600 K": [0.068, 0.68, 6.8, null], "900 K": [0.068, 0.68, 6.8, null]}, "c": {"300 K": [0.069, 0.69, 6.7, null], "600 K": [0.067, 0.67, 6.5, null], "900 K": [0.065, 0.65, 6.4, null]}}, "fermi_level_above_the_conduction_band_bottom_eV": {"300 K": [-0.06, 0.01, 0.14, null], "600 K": [-0.17, -0.05, 0.12, null], "900 K": [-0.31, -0.13, 0.09, null]}, "conductivity_mass_in_electron_masses": {"300 K": [0.49, 0.49, 0.5, null], "600 K": [0.49, 0.49, 0.49, null], "900 K": [0.5, 0.5, 0.5, null]}, "seebeck_mass_in_electron_masses": {"300 K": [0.53, 0.53, 0.62, null], "600 K": [0.58, 0.59, 0.65, null], "900 K": [0.62, 0.63, 0.65, null]}, "highest_power_factor_over_relaxation_time_1e10_W_per_m_K2_s": {"300 K": 4.2, "600 K": 14, "900 K": 23}, "doping_at_that_power_factor_per_cm3": {"300 K": 2e+20, "600 K": 2e+20, "900 K": 2e+20}, "seebeck_coefficient_at_that_power_factor_microvolt_per_K": {"300 K": -62, "600 K": -107, "900 K": -137}, "with_a_coefficient_of_at_least_100_microvolt_per_K": {"highest_power_factor_over_relaxation_time_1e10_W_per_m_K2_s": {"300 K": 3.5}, "doping_at_that_power_factor_per_cm3": {"300 K": 6e+19}, "seebeck_coefficient_at_that_power_factor_microvolt_per_K": {"300 K": -101}}, "gap_of_these_bands_eV": 4.13}, "ground_state": {"method": "r²SCAN+rVV10", "program": "dft", "energy_above_hull_meV_per_atom": 0, "magnetic_order": "none"}, "notes_on_the_results": {"notes": ["The bands are r²SCAN's, corrected by a fit to HSE06's own levels at 48 k-points. Near the edges the fit misses a point that is left out of it by about 13 meV, on average.", "The bands have a gap of 4.13 eV, against a gap of 3.53 eV in r²SCAN with spin–orbit coupling.", "Within 0.3 eV of their bottom, the conduction bands have minima at the zone-boundary point k = (0, 1, 0) (one valley) and at Γ (one valley, 0.13 eV higher). Here k is in the reciprocal axes of the conventional cell. Near the valence band's top the fit misses one of HSE06's own levels by 36 meV. Valleys with a barrier of under 15 meV between them count as one.", "A null Seebeck coefficient at one doping is where the Fermi level would lie over 0.5 eV beyond the gap, which wasn't calculated.", "The highest power factor is sought among the dopings of 10¹⁷ to 10²¹ per cm³ that give the coefficient the carriers' own sign, and leave the Fermi level within 0.5 eV of the gap. At 300 K its coefficient is under 100 μV/K in size, so the carriers' own conduction of heat would leave a poor thermoelectric."]}, "run_times": {"this_property": ["r²SCAN single point, 2 runs (10 atoms): 6 s (32 k-points) and 13 s (135 k-points) on 4 vCPUs (AMD EPYC).", "r²SCAN single point with band energies, 3 runs (10 atoms, 32 k-points): from 10 s (bands at 10 k-points) to 20 s (bands at 62 k-points) on 4 vCPUs (AMD EPYC), summing to 42 s.", "r²SCAN+SOC single point with band energies, 6 runs (10 atoms, 32 k-points): from 7 s (bands at 6 k-points) to 24 s (bands at 88 k-points) on 16 vCPUs (AMD EPYC), summing to 79 s.", "Gaussian-process model of a hybrid's correction to the bands, 4 runs: 1 to 3 s each on 4 vCPUs (AMD EPYC), summing to 8 s.", "HSE06+SOC single point with band energies, 3 runs (10 atoms, 16 k-points, light settings): from 59 s (bands at 12 k-points) to 2.3 min (bands at 18 k-points) on 16 vCPUs (AMD EPYC), summing to 4.5 min.", "BoltzTraP2, band interpolation and Boltzmann transport (10 atoms, 10 bands, 155 irreducible k-points): 6 s on 4 vCPUs (AMD EPYC).", "BoltzTraP2, band interpolation and search for valleys (10 atoms, 10 bands, 155 irreducible k-points): 3 s on 4 vCPUs (AMD EPYC).", "Together these used 99 vCPU-minutes."]}}